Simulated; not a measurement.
{"formula": "NiPd2Al3", "space_group": "P4/mmm", "property": "orbital make-up of the electronic states", "method": {"name": "r²SCAN, with Löwdin's projections of the states", "program": "our DFT code", "known_error": "In our tests on 61 crystals, our DFT code and VASP agreed within 0.05 eV on a centre and 1 point on a share nine times in ten, but another choice of orbitals often changes a share by 10 to 60% of itself, and typically moves a centre by 0.1 eV, or by 0.3 for an early metal's d and 0.7 for a metal's p."}, "notes": ["Our DFT code projects the states on free atoms' orbitals, made orthogonal by Löwdin's method, and our own script averages over energy, so counts and shares are approximate.", "A shell's centre is the mean energy of the middle 80% of its filled states, over all its element's atoms, and its marks are the means around their 10% and 90% points. Its count includes its share of the bonds, so a formally empty shell has one too.", "Energies are from the Fermi level, and states are counted down to −12 eV, or −17 for Al 3p. A shell may have gaps between its marks, so its centre is a mean and needn't be a level. Weight in a distant band can pull a mark far out, and the centre too.", "Densities of states are of both spins, and are converged to about 5%, except beside narrow peaks and in dips. Those at the Fermi level are averaged over about 0.1 eV, so beside a steep edge they take in its tail.", "The rest of the states lies in shells that aren't named, such as most elements' outer s, or in no orbital, as between the atoms. Most metals' empty p shells aren't projected on, so their neighbours' counts and shares take in part of that weight."], "values": {"filled_shells": {"Ni 3d": {"electrons_per_atom": 9.0, "centre_eV": -2.27, "lower_mark_eV": -3.8, "upper_mark_eV": -1.0}, "Pd 4d": {"electrons_per_atom": 9.4, "centre_eV": -4.19, "lower_mark_eV": -6.1, "upper_mark_eV": -2.3}, "Al 3p": {"electrons_per_atom": 2.3, "centre_eV": -4.42, "lower_mark_eV": -8.2, "upper_mark_eV": -0.8}}, "states_at_the_fermi_level_per_eV_per_atom": 0.33, "mean_states_per_eV_per_atom_in_ranges_from_the_fermi_level": {"−1.5 to 0 eV": 0.42, "−0.3 to 0 eV": 0.36, "0 to 0.3 eV": 0.3, "0 to 1.5 eV": 0.24}, "shares_at_the_fermi_level_percent": {"Al 3p": 41, "Ni 3d": 22, "Pd 4d": 21, "the rest": 16}, "states_at_the_fermi_level_per_eV_per_atom_of_its_element": {"Ni 3d": 0.43, "Pd 4d": 0.2, "Al 3p": 0.27}}, "structure": {"cell": {"a": 2.972, "c": 9.102}, "sites": [["Ni", "1a", 0, 0, 0], ["Pd", "2g", 0, 0, 0.3259], ["Al", "1d", 0.5, 0.5, 0.5], ["Al", "2h", 0.5, 0.5, 0.151]], "relaxed_in": "r²SCAN", "starting_structure": "a calculated one from the Alexandria database"}, "ground_state": {"method": "r²SCAN", "program": "our DFT code", "energy_above_hull_meV_per_atom": 34, "magnetic_order": "none"}, "notes_on_the_results": {"notes": ["Within 1.5 eV of the Fermi level the density of states, per eV and atom and averaged over about 0.1 eV, is highest (0.74) at −0.80 eV. It stays above half of that from −1.08 to −0.18 eV. Within 1.5 eV of the Fermi level it is lowest (0.17) at the upper end of that range."]}, "run_times": {"this_property": ["Our DFT code, r²SCAN single point with density of states (6 atoms, 576 k-points, 3,872-point k-mesh for the density of states): 24 s on 4 vCPUs (AMD EPYC)."]}}